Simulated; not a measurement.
{"formula": "Ba2MnPt4Ga3", "space_group": "P-4m2", "property": "Bader charges", "method": {"name": "r²SCAN, with Bader's analysis of the density", "program": "our DFT code", "known_error": "In our tests on over 100 crystals, our DFT code's and VASP's mean charges of an element differed by 0.01 e in the median, and by about 0.3 e at most, in perchlorates, where our DFT code's match a calculation with all the electrons."}, "notes": ["Sites are numbered by element in the order of the structure's list, and are given only where an element's atoms differ by 0.05 e or more.", "A Bader charge is not an oxidation state: in a salt it's usually smaller, and in an alloy it also counts how the atoms share the space.", "Our own script averages the atoms' charges, and gives any maximum of the density on a bond between two like atoms of a non-metal or metalloid to those atoms.", "Electrons between the atoms, as in an electride, count as an atom's unless the density has a maximum there.", "The values leave out spin–orbit coupling.", "The remaining notes are on the crystal's structure and ground state.", "r²SCAN can give a metal moments that are too large, or that the real one lacks, and can choose the wrong order."], "values": {"mean_charges_e": {"Ba": 1.3, "Mn": 0.8, "Pt": -1.19, "Ga": 0.46}, "charges_of_unlike_sites_e": {"Pt1": -0.96, "Pt2": -0.95, "Pt3": -1.43, "Ga1": 0.41, "Ga2": 0.48}, "mean_basin_volumes_Å3": {"Ba": 24.0, "Mn": 13.9, "Pt": 25.9, "Ga": 15.2}}, "structure": {"cell": {"a": 4.484, "c": 10.508}, "sites": [["Ba", "2g", 0, 0.5, 0.2548], ["Mn", "1a", 0, 0, 0], ["Pt", "1c", 0.5, 0.5, 0.5], ["Pt", "1d", 0, 0, 0.5], ["Pt", "2g", 0, 0.5, 0.8709], ["Ga", "1b", 0.5, 0.5, 0], ["Ga", "2g", 0, 0.5, 0.6171]], "relaxed_in": "r²SCAN", "starting_structure": "a calculated one from the Alexandria database"}, "ground_state": {"method": "r²SCAN", "program": "our DFT code", "energy_above_hull_meV_per_atom": 68, "magnetic_order": "antiferromagnetic"}, "run_times": {"this_property": ["Our DFT code, r²SCAN single point with Bader charges (20 atoms, 216 k-points, spin-polarised): 68 s on 16 vCPUs (AMD EPYC)."]}}